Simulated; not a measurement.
{"formula": "ScPt2Si2", "space_group": "C2/m", "property": "relaxed structure and formation energy", "method": {"name": "r²SCAN", "program": "our DFT code", "known_error": "On alloys and other crystals with few anions or none in our tests, it missed measured formation enthalpies by 0.05 eV per atom and volumes by 1.5% on average. Its competing phases and elements may have used any of our builds. Put on one zero, their energies agreed within 0.13 meV per atom in nine of ten, but about one magnetic run in fifty ended in another state."}, "notes": ["A learned potential took the relaxation's first steps, and DFT finished it. No distortion of lower symmetry was looked for, except any that an order of spins or orbitals brings, so the crystal may be unstable against one.", "The values with spin–orbit coupling rest on a further run, with no atom moved. All the others leave it out. In our tests on six compounds, our DFT code and VASP differed by 0.01 eV per atom on average in the coupling's effect on the formation energy.", "The hull is built from a list of measured and predicted phases of these elements, in the same method. Most of those were relaxed by a learned potential and then loosely by DFT, which in a few left the potential's cell as it was.", "In our tests the cohesive energies of 22 transition metals missed by 0.4 eV per atom on average, and a compound carries its elements' errors in proportion.", "The states at the Fermi level are averaged over about 0.1 eV.", "The formation energy is relative to hcp Sc (ferromagnetic in r²SCAN, unlike the real metal; the moments lower that metal by about 40 meV per Sc atom), fcc Pt and diamond Si."], "values": {"formation_energy_eV_per_atom": -0.994, "energy_above_hull_meV_per_atom": 58, "cohesive_energy_eV_per_atom": 5.94, "band_gap_eV": 0.0, "states_at_fermi_level_per_eV_per_atom": 0.31, "unenhanced_sommerfeld_coefficient_mJ_per_K2_per_mol_of_atoms": 0.73, "density_g_per_cm3": 9.89, "volume_Å3_per_atom": 16.49, "magnetic_order": "none", "formation_energy_with_spin_orbit_eV_per_atom": -0.979, "band_gap_with_spin_orbit_eV": 0.0, "states_at_fermi_level_with_spin_orbit_per_eV_per_atom": 0.3, "dimensions_of_bonding": 3, "is_polar": false, "nearest_neighbours_Å": {"Si–Si": 2.35, "Pt–Si": 2.43, "Sc–Si": 2.87}, "neighbours": {"Sc": "10 Si (4 at 2.87 to 3.03 and 6 at 3.41 to 3.54 Å) and 8 Pt (4 at 2.96 and 4 at 3.31 Å)", "Pt": "4 Si (2 at 2.43 and 2 at 2.45 Å), 3 Pt (2 at 2.74 and 1 at 2.92 Å) and 4 Sc (2 at 2.96 and 2 at 3.31 Å)", "Si": "1 Si at 2.35 Å, 4 Pt (2 at 2.43 and 2 at 2.45 Å) and 5 Sc (2 at 2.87 to 3.03 and 3 at 3.41 to 3.54 Å) [1 more Si at 3.15 Å]"}, "lowest_mixture_of_other_formulas": [{"formula": "Sc5Pt9Si7", "space_group": "P-6", "share_of_atoms": 0.84, "formation_energy_eV_per_atom": -1.187, "structure_is_from": "the Materials Project"}, {"formula": "PtSi", "space_group": "Pnma", "share_of_atoms": 0.08, "formation_energy_eV_per_atom": -0.69, "structure_is_from": "the Materials Project"}, {"formula": "Si", "share_of_atoms": 0.08}], "energy_above_that_mixture_meV_per_atom": 58}, "structure": {"cell": {"a": 5.42, "b": 6.67, "c": 5.162, "beta": 117.89}, "sites": [["Sc", "2a", 0, 0, 0], ["Pt", "4h", 0, 0.2186, 0.5], ["Si", "4i", 0.4021, 0, 0.7435]], "relaxed_in": "r²SCAN", "before_relaxation": {"source": "a calculated one from the Alexandria database", "space_group": "C2/m", "cell": {"a": 5.457, "b": 6.724, "c": 5.179, "beta": 118.18}, "sites": [["Sc", "2a", 0, 0, 0], ["Pt", "4h", 0, 0.2183, 0.5], ["Si", "4i", 0.4039, 0, 0.7439]]}}, "notes_on_the_results": {"notes": ["Another structure of this formula, one built by analogy with a form of YPt₂Si₂, in space group P4/nmm, lies 28 meV per atom below the crystal. That structure has a formation energy of −1.022 eV per atom and 16.1 Å³ per atom, and is listed with 10 atoms in its primitive cell. On its own mesh of k-points, that structure's gap is zero in r²SCAN.", "No lower state came from starting with parallel or opposed spins."]}, "run_times": {"relaxation_and_ground_state": ["The learned potential PET-MAD, first guess at the structure, which DFT may not use (5 atoms): 11 s on 4 vCPUs (Intel Xeon).", "Our DFT code, r²SCAN single point, 9 runs (5 atoms): from 8 s (448 k-points, light settings) to 28 s (1,080 k-points) on 4 vCPUs (Intel Xeon), summing to 2.4 min.", "Our DFT code, r²SCAN single point, 4 runs (10 atoms, spin-polarised, light settings): from 10 s (192 k-points) to 16 s (224 k-points) on 16 vCPUs (Intel Xeon), summing to 50 s.", "Our DFT code, r²SCAN relaxation (5 atoms, 504 k-points, 6 steps): 6 s on 16 vCPUs (AMD EPYC).", "Our DFT code, r²SCAN single point with band energies (5 atoms, 504 k-points, bands at 756 k-points): 21 s on 16 vCPUs (Intel Xeon).", "Our DFT code, r²SCAN single point with density of states (5 atoms, 294 k-points, 2,352-point k-mesh for the density of states): 4 s on 16 vCPUs (AMD EPYC).", "Our DFT code, r²SCAN+SOC single point with density of states (5 atoms, 294 k-points, 2,352-point k-mesh for the density of states): 17 s on 16 vCPUs (Intel Xeon).", "Together these used 36 vCPU-minutes."]}}